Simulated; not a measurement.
{"material": "amorphous P₀.₈Be₀.₂O₂.₂ on InAlAs₂", "family": "amorphous insulators on silicon, germanium and other cubic channels", "design": {"channel": "InAlAs2", "host": "P", "guest": "Be", "share": 0.2, "nitrogen": 0}, "what": "one periodic stack of amorphous P₀.₈Be₀.₂O₂.₂ and InAlAs₂(001), with two interfaces", "formula": "Al24Be10In24As40O122P40", "method": "A stack is periodic, with two abrupt interfaces on InAlAs₂(001), and has no native oxide, interlayer, hydrogen or fixed charge. Both of the channel's faces end in Al and In. The insulator has just enough extra anions to take the electrons of the faces' cut bonds. The channel is an unstrained, ordered cell of eight atoms, and not a random alloy. The insulator was melted and quenched between the faces by the learned potential PET-MAD, with every mass set to 25 u, under restraints that keep the channel whole, its back bonds free of anions, the anions apart and the film unpolarised. Then r²SCAN relaxed it for up to about eight steps at one k-point, with the channel's inner planes held, and lined up the two sides by the potentials at their atoms. The insulator's edges are medians over 6 cells of the glass alone, which PET-MAD quenched and r²SCAN relaxed. They are from PBE0 with 1/ε∞ of exact exchange, in one snapshot of PET-MAD's zero-point and 300 K vibrations. The channel's edges are HSE06's at r²SCAN's lattice, with the valence edge raised as spin–orbit coupling raises r²SCAN's. The code is our DFT code, but for the channel's lattice and spin–orbit shift and the glass's ε∞, which are VASP's.", "check_against_measurements": {"summary": "This method failed its check, against internal photoemission from one group on 12 channels and photoemission from seven groups on silicon. Between channels, a change in the insulator's conduction edge over the channel's valence edge was 0.68 eV off (root mean square), where 0.5 was allowed and predicting no change gives 0.70. A change of insulator was 0.69 eV off for electrons, against 0.64, and 0.87 for holes, against 0.92. Without silica, both were about twice as far off as predicting no change. Against internal photoemission, the conduction edges of insulators other than silica lay 0.5 eV too low on silicon, on average, and 0.5 eV too high on germanium. Barriers for holes were 0.7 eV too high on average, and Al₂O₃'s and HfO₂'s on silicon 0.9 to 2.3 eV too high. Nine of the alloy channels weren't compared, SiGe among them. The channel's gap, which the barrier for electrons subtracts, is unchecked, as are the density, the permittivity and the bonds.", "properties": {}}, "caveats": ["The potential feels no long-range field, and it sets where the ions near the interface end up, and so the interface's dipole. Melting eight pairs again in r²SCAN moved their mean barriers by up to 0.7 eV, and the standard errors leave that out.", "A stack has a gap if r²SCAN gives it over 0.3 eV at its one k-point. The others are averaged in, and the mean is unsound if they are the majority.", "By our own rule, a cell is partly crystallised if its cations' strongest Bragg peak is over half a perfect crystal's. Glassy ones have 0.15 to 0.4 of it, and some lie between.", "The hybrid's gaps of these glasses can miss those of real films by about 2 eV either way. Silica's is 9.9 eV against a measured 8.9 (Afanas'ev and Stesmans, 2000)."], "this_stack": {"electron_barrier_ev": 2.165, "hole_barrier_ev": 5.954, "r2scan_gap_at_one_k_point_ev": 1.524}, "mean_of_all_stacks": {"electron_barrier_ev": 3.425, "hole_barrier_ev": 4.693, "percent_with_a_gap": 50.0}, "partly_crystallised": false, "strongest_bragg_peak_of_the_cations": 0.177, "mean_atom_of_the_channel_faces": {"bonds_to_insulator_anions": 2.312, "bonds_to_insulator_cations": 0.188, "bonds_along_the_face": 0.0, "share_with_under_four_bonds": 0.0}, "largest_force_left_ev_angstrom": 0.143, "quench_ps": 14.7, "structure_from_learned_potential": {"lattice_angstrom": [[11.771, 0.0, 0.0], [0.0, 11.771, 0.0], [0.0, 0.0, 37.56]], "sites_fractional": [["Al", 0.048, 0.0129, 0.4035], ["In", 0.2798, 0.292, 0.3898], ["Al", 0.0121, 0.5012, 0.3851], ["In", 0.2156, 0.6991, 0.3871], ["Al", 0.4812, 0.98, 0.4056], ["In", 0.7617, 0.2276, 0.3838], ["Al", 0.4817, 0.4918, 0.3913], ["In", 0.7212, 0.708, 0.3963], ["As", 0.117, 0.365, 0.348], ["As", 0.393, 0.12, 0.3598], ["As", 0.113, 0.8725, 0.355], ["As", 0.3824, 0.6183, 0.3495], ["As", 0.6187, 0.3713, 0.3542], ["As", 0.911, 0.1143, 0.3497], ["As", 0.5958, 0.8602, 0.3591], ["As", 0.8789, 0.6261, 0.352], ["Al", 0.9999, 0.2469, 0.3108], ["In", 0.2527, 0.0, 0.3167], ["Al", 0.9965, 0.7542, 0.3144], ["In", 0.2466, 0.4962, 0.3112], ["Al", 0.5011, 0.2457, 0.3158], ["In", 0.7462, 0.9931, 0.3174], ["Al", 0.495, 0.7488, 0.3137], ["In", 0.7486, 0.4967, 0.3134], ["As", 0.1142, 0.125, 0.2742], ["As", 0.3858, 0.375, 0.2742], ["As", 0.1142, 0.625, 0.2742], ["As", 0.3858, 0.875, 0.2742], ["As", 0.6142, 0.125, 0.2742], ["As", 0.8858, 0.375, 0.2742], ["As", 0.6142, 0.625, 0.2742], ["As", 0.8858, 0.875, 0.2742], ["Al", 0.0, 0.0, 0.235], ["In", 0.25, 0.25, 0.235], ["Al", 0.0, 0.5, 0.235], ["In", 0.25, 0.75, 0.235], ["Al", 0.5, 0.0, 0.235], ["In", 0.75, 0.25, 0.235], ["Al", 0.5, 0.5, 0.235], ["In", 0.75, 0.75, 0.235], ["As", 0.1142, 0.375, 0.1959], ["As", 0.3858, 0.125, 0.1959], ["As", 0.1142, 0.875, 0.1959], ["As", 0.3858, 0.625, 0.1959], ["As", 0.6142, 0.375, 0.1959], ["As", 0.8858, 0.125, 0.1959], ["As", 0.6142, 0.875, 0.1959], ["As", 0.8858, 0.625, 0.1959], ["Al", 0.0, 0.25, 0.1567], ["In", 0.25, 0.0, 0.1567], ["Al", 0.0, 0.75, 0.1567], ["In", 0.25, 0.5, 0.1567], ["Al", 0.5, 0.25, 0.1567], ["In", 0.75, 0.0, 0.1567], ["Al", 0.5, 0.75, 0.1567], ["In", 0.75, 0.5, 0.1567], ["As", 0.1142, 0.125, 0.1175], ["As", 0.3858, 0.375, 0.1175], ["As", 0.1142, 0.625, 0.1175], ["As", 0.3858, 0.875, 0.1175], ["As", 0.6142, 0.125, 0.1175], ["As", 0.8858, 0.375, 0.1175], ["As", 0.6142, 0.625, 0.1175], ["As", 0.8858, 0.875, 0.1175], ["Al", 0.0099, 0.9963, 0.0766], ["In", 0.2467, 0.2489, 0.0762], ["Al", 0.0048, 0.4905, 0.0773], ["In", 0.2479, 0.7512, 0.0769], ["Al", 0.4908, 0.0132, 0.0802], ["In", 0.7533, 0.2485, 0.0775], ["Al", 0.494, 0.5084, 0.0816], ["In", 0.7638, 0.7367, 0.0788], ["As", 0.0985, 0.3557, 0.0374], ["As", 0.3927, 0.1342, 0.0352], ["As", 0.1231, 0.8758, 0.0336], ["As", 0.3876, 0.622, 0.0398], ["As", 0.6114, 0.3922, 0.0441], ["As", 0.8944, 0.123, 0.0388], ["As", 0.6121, 0.8777, 0.0516], ["As", 0.9015, 0.6186, 0.0365], ["Al", 0.9463, 0.2242, 0.9821], ["In", 0.2857, 0.9795, 0.9964], ["Al", 0.0431, 0.7285, 0.9896], ["In", 0.2493, 0.4778, 0.0071], ["Al", 0.4863, 0.3014, 0.001], ["In", 0.7487, 0.9854, 0.0116], ["Al", 0.4974, 0.7736, 0.0101], ["In", 0.7222, 0.5345, 0.003], ["O", 0.9239, 0.8498, 0.9153], ["O", 0.2767, 0.4477, 0.6321], ["P", 0.6347, 0.9881, 0.4778], ["O", 0.7481, 0.7515, 0.9337], ["O", 0.6573, 0.5673, 0.9493], ["O", 0.2977, 0.0311, 0.8772], ["P", 0.1072, 0.2352, 0.4502], ["O", 0.661, 0.0859, 0.5708], ["P", 0.4858, 0.6148, 0.4555], ["O", 0.1133, 0.5914, 0.8238], ["O", 0.8998, 0.4086, 0.5753], ["O", 0.8525, 0.0876, 0.6022], ["P", 0.7892, 0.0257, 0.5718], ["O", 0.9906, 0.2812, 0.465], ["O", 0.5255, 0.1054, 0.8773], ["P", 0.1474, 0.4784, 0.8479], ["P", 0.8895, 0.3541, 0.4471], ["O", 0.8457, 0.8763, 0.843], ["O", 0.4548, 0.0006, 0.7629], ["O", 0.4133, 0.8545, 0.9819], ["O", 0.365, 0.155, 0.4651], ["O", 0.8033, 0.2339, 0.9644], ["O", 0.4793, 0.3168, 0.5586], ["O", 0.6138, 0.1642, 0.7705], ["O", 0.0582, 0.3605, 0.5299], ["P", 0.6864, 0.147, 0.5337], ["Be", 0.3066, 0.3136, 0.819], ["P", 0.3409, 0.9564, 0.7728], ["P", 0.4987, 0.4328, 0.7941], ["Be", 0.1846, 0.6556, 0.9511], ["O", 0.1476, 0.9548, 0.4343], ["P", 0.0996, 0.7142, 0.8391], ["Be", 0.5357, 0.7915, 0.5042], ["O", 0.2954, 0.4426, 0.5619], ["O", 0.0668, 0.059, 0.7209], ["O", 0.6772, 0.2709, 0.5309], ["O", 0.5637, 0.5396, 0.4831], ["P", 0.4926, 0.6087, 0.8483], ["O", 0.2454, 0.5425, 0.8705], ["O", 0.6449, 0.1513, 0.9275], ["P", 0.172, 0.9419, 0.5858], ["P", 0.6138, 0.0811, 0.8485], ["P", 0.0142, 0.3504, 0.5656], ["O", 0.5, 0.4818, 0.8345], ["O", 0.2952, 0.0097, 0.809], ["O", 0.6527, 0.2043, 0.8358], ["P", 0.8766, 0.7683, 0.8166], ["O", 0.9018, 0.9713, 0.751], ["O", 0.4339, 0.8887, 0.52], ["O", 0.3579, 0.4034, 0.9087], ["O", 0.5512, 0.5961, 0.4187], ["O", 0.7586, 0.0195, 0.4664], ["O", 0.6426, 0.1213, 0.9936], ["O", 0.085, 0.1543, 0.4198], ["O", 0.7557, 0.5995, 0.5063], ["P", 0.2508, 0.949, 0.9104], ["O", 0.0148, 0.7805, 0.8136], ["P", 0.6272, 0.5817, 0.5177], ["O", 0.1033, 0.3985, 0.5952], ["Be", 0.3396, 0.3112, 0.9416], ["O", 0.8125, 0.0957, 0.5342], ["Be", 0.0332, 0.1488, 0.865], ["O", 0.9622, 0.2312, 0.8342], ["O", 0.7949, 0.2726, 0.4391], ["O", 0.8306, 0.8027, 0.7803], ["O", 0.4135, 0.8523, 0.8487], ["O", 0.2534, 0.0245, 0.9432], ["O", 0.3079, 0.198, 0.838], ["O", 0.9439, 0.6443, 0.4772], ["O", 0.0714, 0.9926, 0.5702], ["O", 0.5077, 0.987, 0.9324], ["P", 0.8103, 0.3914, 0.6097], ["O", 0.6249, 0.3691, 0.7945], ["O", 0.2834, 0.2706, 0.5881], ["O", 0.5767, 0.6921, 0.5299], ["P", 0.6362, 0.6953, 0.9491], ["P", 0.3304, 0.525, 0.9022], ["P", 0.3491, 0.783, 0.8243], ["O", 0.2408, 0.7601, 0.4392], ["O", 0.5018, 0.7385, 0.4665], ["O", 0.7012, 0.3468, 0.5936], ["O", 0.7661, 0.5975, 0.439], ["O", 0.0793, 0.2054, 0.8984], ["P", 0.9034, 0.184, 0.803], ["O", 0.7256, 0.0507, 0.4023], ["O", 0.3009, 0.0668, 0.5244], ["O", 0.7852, 0.9458, 0.9582], ["O", 0.0259, 0.1323, 0.6402], ["O", 0.9027, 0.7834, 0.9791], ["P", 0.6659, 0.246, 0.7951], ["O", 0.6092, 0.0927, 0.5045], ["O", 0.0528, 0.1355, 0.9626], ["O", 0.7683, 0.8519, 0.4268], ["O", 0.1463, 0.6128, 0.9881], ["P", 0.0941, 0.2353, 0.9373], ["O", 0.7219, 0.0285, 0.8675], ["Be", 0.0568, 0.813, 0.9109], ["O", 0.3874, 0.6542, 0.8237], ["O", 0.3501, 0.8242, 0.784], ["O", 0.3741, 0.3686, 0.9799], ["O", 0.3574, 0.9331, 0.4277], ["O", 0.306, 0.2736, 0.52], ["O", 0.2529, 0.8875, 0.5544], ["O", 0.2572, 0.0125, 0.6104], ["P", 0.5174, 0.1067, 0.9208], ["O", 0.334, 0.852, 0.9149], ["O", 0.864, 0.1454, 0.7111], ["O", 0.6904, 0.953, 0.7625], ["O", 0.3698, 0.8532, 0.6452], ["O", 0.8702, 0.2803, 0.6285], ["O", 0.1571, 0.1691, 0.4853], ["O", 0.1121, 0.5798, 0.4041], ["O", 0.1664, 0.844, 0.615], ["O", 0.5945, 0.6764, 0.8483], ["O", 0.066, 0.7179, 0.8768], ["P", 0.3551, 0.3227, 0.5557], ["P", 0.2515, 0.084, 0.8418], ["P", 0.2498, 0.8848, 0.4443], ["O", 0.8406, 0.0665, 0.8136], ["O", 0.5537, 0.0013, 0.4472], ["P", 0.7956, 0.9764, 0.4269], ["O", 0.2519, 0.9653, 0.7449], ["O", 0.8147, 0.4879, 0.6332], ["O", 0.1897, 0.3251, 0.4404], ["O", 0.0545, 0.4383, 0.8696], ["P", 0.9451, 0.179, 0.6154], ["O", 0.9972, 0.2223, 0.5783], ["O", 0.8566, 0.4426, 0.4758], ["P", 0.8459, 0.8379, 0.9465], ["O", 0.1977, 0.9522, 0.6738], ["O", 0.4136, 0.3774, 0.4065], ["O", 0.2474, 0.9015, 0.4874], ["O", 0.5739, 0.0107, 0.819], ["Be", 0.1736, 0.9913, 0.7115], ["O", 0.3721, 0.5655, 0.4535], ["O", 0.9741, 0.1598, 0.7702], ["O", 0.7987, 0.261, 0.7914], ["O", 0.4153, 0.3354, 0.7967], ["O", 0.2147, 0.7776, 0.8315], ["O", 0.9344, 0.4099, 0.4138], ["O", 0.0083, 0.3265, 0.9518], ["P", 0.6781, 0.2056, 0.9654], ["O", 0.9323, 0.0508, 0.8743], ["P", 0.947, 0.0832, 0.7318], ["O", 0.6016, 0.3092, 0.969], ["P", 0.2355, 0.3987, 0.5995], ["Be", 0.6255, 0.3663, 0.5593], ["O", 0.1344, 0.9159, 0.8978], ["O", 0.7863, 0.8272, 0.7146], ["O", 0.2148, 0.2707, 0.9448], ["O", 0.8433, 0.6625, 0.8326], ["Be", 0.4458, 0.8568, 0.9393], ["O", 0.1038, 0.7553, 0.9458], ["O", 0.535, 0.7487, 0.9316], ["O", 0.6236, 0.4898, 0.5449], ["P", 0.7909, 0.8903, 0.7474], ["P", 0.2613, 0.9097, 0.6415], ["Be", 0.5841, 0.0226, 0.7745], ["O", 0.6364, 0.8813, 0.4985], ["O", 0.4334, 0.1939, 0.9318], ["O", 0.1248, 0.0839, 0.8399], ["P", 0.3165, 0.9307, 0.521], ["O", 0.4386, 0.5897, 0.8867], ["O", 0.287, 0.5914, 0.9336], ["O", 0.9219, 0.9978, 0.4273], ["O", 0.2119, 0.4029, 0.8222], ["O", 0.6277, 0.7212, 0.9903], ["P", 0.8447, 0.0036, 0.851], ["P", 0.2885, 0.1655, 0.4951], ["O", 0.7941, 0.9036, 0.5716], ["O", 0.4978, 0.5189, 0.7667], ["P", 0.8373, 0.5845, 0.4722]]}, "structure_after_r2scan": {"lattice_angstrom": [[11.771, 0.0, 0.0], [0.0, 11.771, 0.0], [0.0, 0.0, 37.56]], "sites_fractional": [["Al", 0.0346, 0.0302, 0.4005], ["In", 0.2811, 0.2905, 0.3887], ["Al", 0.0139, 0.5089, 0.3869], ["In", 0.2049, 0.7138, 0.3857], ["Al", 0.4834, 0.9901, 0.4003], ["In", 0.7609, 0.2363, 0.3836], ["Al", 0.452, 0.5182, 0.3993], ["In", 0.7287, 0.7151, 0.3958], ["As", 0.1169, 0.371, 0.3498], ["As", 0.3898, 0.123, 0.357], ["As", 0.0996, 0.8784, 0.3534], ["As", 0.3772, 0.6324, 0.3512], ["As", 0.6129, 0.3755, 0.3565], ["As", 0.9136, 0.1237, 0.3502], ["As", 0.6016, 0.8648, 0.3575], ["As", 0.8787, 0.6261, 0.3523], ["Al", 0.0059, 0.253, 0.3105], ["In", 0.2489, 0.9969, 0.3159], ["Al", 0.995, 0.7517, 0.3131], ["In", 0.2504, 0.5001, 0.3123], ["Al", 0.5042, 0.25, 0.3153], ["In", 0.7494, 0.9959, 0.3173], ["Al", 0.4977, 0.7512, 0.3134], ["In", 0.7455, 0.4927, 0.3142], ["As", 0.1142, 0.125, 0.2742], ["As", 0.3858, 0.375, 0.2742], ["As", 0.1142, 0.625, 0.2742], ["As", 0.3858, 0.875, 0.2742], ["As", 0.6142, 0.125, 0.2742], ["As", 0.8858, 0.375, 0.2742], ["As", 0.6142, 0.625, 0.2742], ["As", 0.8858, 0.875, 0.2742], ["Al", 0.0, 0.0, 0.235], ["In", 0.25, 0.25, 0.235], ["Al", 0.0, 0.5, 0.235], ["In", 0.25, 0.75, 0.235], ["Al", 0.5, 0.0, 0.235], ["In", 0.75, 0.25, 0.235], ["Al", 0.5, 0.5, 0.235], ["In", 0.75, 0.75, 0.235], ["As", 0.1142, 0.375, 0.1959], ["As", 0.3858, 0.125, 0.1959], ["As", 0.1142, 0.875, 0.1959], ["As", 0.3858, 0.625, 0.1959], ["As", 0.6142, 0.375, 0.1959], ["As", 0.8858, 0.125, 0.1959], ["As", 0.6142, 0.875, 0.1959], ["As", 0.8858, 0.625, 0.1959], ["Al", 0.0, 0.25, 0.1567], ["In", 0.25, 0.0, 0.1567], ["Al", 0.0, 0.75, 0.1567], ["In", 0.25, 0.5, 0.1567], ["Al", 0.5, 0.25, 0.1567], ["In", 0.75, 0.0, 0.1567], ["Al", 0.5, 0.75, 0.1567], ["In", 0.75, 0.5, 0.1567], ["As", 0.1142, 0.125, 0.1175], ["As", 0.3858, 0.375, 0.1175], ["As", 0.1142, 0.625, 0.1175], ["As", 0.3858, 0.875, 0.1175], ["As", 0.6142, 0.125, 0.1175], ["As", 0.8858, 0.375, 0.1175], ["As", 0.6142, 0.625, 0.1175], ["As", 0.8858, 0.875, 0.1175], ["Al", 0.009, 0.9964, 0.0763], ["In", 0.2461, 0.2484, 0.0761], ["Al", 0.0043, 0.4899, 0.0773], ["In", 0.2463, 0.752, 0.077], ["Al", 0.4914, 0.0126, 0.0796], ["In", 0.7517, 0.2495, 0.0778], ["Al", 0.4948, 0.5077, 0.0811], ["In", 0.7623, 0.7369, 0.0792], ["As", 0.0943, 0.3519, 0.0368], ["As", 0.3903, 0.1322, 0.0339], ["As", 0.1174, 0.8716, 0.0322], ["As", 0.3854, 0.6214, 0.0392], ["As", 0.6091, 0.3893, 0.0425], ["As", 0.8933, 0.1256, 0.0379], ["As", 0.6091, 0.874, 0.0503], ["As", 0.8995, 0.6189, 0.0364], ["Al", 0.9391, 0.2175, 0.9799], ["In", 0.28, 0.9764, 0.9952], ["Al", 0.0368, 0.7212, 0.9886], ["In", 0.2456, 0.4771, 0.008], ["Al", 0.4791, 0.2999, 0.0], ["In", 0.7482, 0.9838, 0.0119], ["Al", 0.4915, 0.7729, 0.0085], ["In", 0.7228, 0.5323, 0.0023], ["O", 0.9179, 0.844, 0.9131], ["O", 0.2552, 0.4628, 0.6391], ["P", 0.6265, 0.0214, 0.4734], ["O", 0.7358, 0.7582, 0.9306], ["O", 0.6568, 0.5676, 0.9471], ["O", 0.2872, 0.0227, 0.8734], ["P", 0.0966, 0.2478, 0.4521], ["O", 0.6336, 0.1111, 0.5632], ["P", 0.5004, 0.6422, 0.4517], ["O", 0.1017, 0.5862, 0.8215], ["O", 0.885, 0.4344, 0.5822], ["O", 0.8111, 0.114, 0.6009], ["P", 0.7626, 0.0546, 0.5671], ["O", 0.9914, 0.3098, 0.4694], ["O", 0.5112, 0.1046, 0.8765], ["P", 0.1347, 0.469, 0.8441], ["P", 0.8846, 0.3667, 0.4491], ["O", 0.8215, 0.8686, 0.8406], ["O", 0.4414, 0.9861, 0.7608], ["O", 0.4051, 0.8485, 0.9793], ["O", 0.3634, 0.1821, 0.4715], ["O", 0.7961, 0.228, 0.962], ["O", 0.4618, 0.3382, 0.563], ["O", 0.6019, 0.1491, 0.7685], ["O", 0.0407, 0.3822, 0.5363], ["P", 0.6696, 0.1844, 0.5291], ["Be", 0.2915, 0.304, 0.8147], ["P", 0.3236, 0.9504, 0.7695], ["P", 0.4768, 0.416, 0.7879], ["Be", 0.1807, 0.6527, 0.9504], ["O", 0.161, 0.9879, 0.4243], ["P", 0.0833, 0.7062, 0.8381], ["Be", 0.5216, 0.8216, 0.5031], ["O", 0.2747, 0.4581, 0.5685], ["O", 0.0415, 0.0396, 0.7188], ["O", 0.655, 0.3081, 0.5302], ["O", 0.5574, 0.5671, 0.4826], ["P", 0.4685, 0.5951, 0.8412], ["O", 0.2222, 0.5296, 0.8708], ["O", 0.6355, 0.1462, 0.9261], ["P", 0.1431, 0.9547, 0.5816], ["P", 0.5964, 0.0758, 0.8477], ["P", 0.9947, 0.3693, 0.5716], ["O", 0.4683, 0.467, 0.828], ["O", 0.2784, 0.0069, 0.8049], ["O", 0.6371, 0.1973, 0.8335], ["P", 0.8569, 0.7555, 0.8175], ["O", 0.8854, 0.9495, 0.7526], ["O", 0.4062, 0.8908, 0.5201], ["O", 0.3504, 0.3989, 0.9071], ["O", 0.5714, 0.6201, 0.417], ["O", 0.7562, 0.0318, 0.465], ["O", 0.6381, 0.1131, 0.9918], ["O", 0.0506, 0.1662, 0.4251], ["O", 0.7463, 0.605, 0.5115], ["P", 0.2438, 0.9403, 0.9078], ["O", 0.9939, 0.7711, 0.8136], ["P", 0.6156, 0.6075, 0.5189], ["O", 0.0858, 0.4058, 0.6023], ["Be", 0.3309, 0.306, 0.941], ["O", 0.7966, 0.136, 0.5326], ["Be", 0.0191, 0.1372, 0.8634], ["O", 0.9474, 0.2202, 0.8318], ["O", 0.8003, 0.2759, 0.44], ["O", 0.811, 0.7798, 0.7801], ["O", 0.3981, 0.8418, 0.8428], ["O", 0.2458, 0.0159, 0.9402], ["O", 0.2861, 0.1929, 0.8353], ["O", 0.9471, 0.6338, 0.4902], ["O", 0.0422, 0.011, 0.5683], ["O", 0.5004, 0.9806, 0.9305], ["P", 0.7863, 0.4141, 0.6136], ["O", 0.6058, 0.3565, 0.7903], ["O", 0.2716, 0.2869, 0.5952], ["O", 0.5736, 0.7241, 0.5278], ["P", 0.6293, 0.6937, 0.9472], ["P", 0.3176, 0.5184, 0.9], ["P", 0.3273, 0.7742, 0.8198], ["O", 0.2283, 0.7846, 0.4379], ["O", 0.4957, 0.7631, 0.4645], ["O", 0.6811, 0.3767, 0.594], ["O", 0.7787, 0.6257, 0.445], ["O", 0.067, 0.1962, 0.8958], ["P", 0.8856, 0.1729, 0.8014], ["O", 0.7349, 0.0537, 0.4002], ["O", 0.2906, 0.0801, 0.5271], ["O", 0.7907, 0.9436, 0.9582], ["O", 0.9817, 0.138, 0.6426], ["O", 0.8951, 0.7665, 0.9754], ["P", 0.6502, 0.2348, 0.7926], ["O", 0.6089, 0.1387, 0.4955], ["O", 0.0444, 0.1274, 0.9599], ["O", 0.7475, 0.8583, 0.4296], ["O", 0.1411, 0.607, 0.9863], ["P", 0.0853, 0.2267, 0.9348], ["O", 0.7047, 0.0225, 0.8665], ["Be", 0.0494, 0.8068, 0.9104], ["O", 0.36, 0.644, 0.8183], ["O", 0.3219, 0.8169, 0.7796], ["O", 0.3656, 0.364, 0.9783], ["O", 0.3659, 0.9424, 0.4262], ["O", 0.2852, 0.2879, 0.5269], ["O", 0.2161, 0.899, 0.5488], ["O", 0.2334, 0.0221, 0.6055], ["P", 0.5083, 0.1019, 0.9207], ["O", 0.3298, 0.8455, 0.9109], ["O", 0.8344, 0.1181, 0.7124], ["O", 0.6733, 0.9345, 0.7642], ["O", 0.3457, 0.8601, 0.6384], ["O", 0.8381, 0.2979, 0.6316], ["O", 0.149, 0.183, 0.4877], ["O", 0.1145, 0.5877, 0.4061], ["O", 0.1393, 0.856, 0.6105], ["O", 0.5726, 0.6582, 0.8376], ["O", 0.0535, 0.707, 0.876], ["P", 0.3373, 0.3393, 0.5615], ["P", 0.2354, 0.0764, 0.8394], ["P", 0.2491, 0.9089, 0.4392], ["O", 0.8192, 0.0587, 0.8124], ["O", 0.5535, 0.0347, 0.4411], ["P", 0.7934, 0.977, 0.4266], ["O", 0.2398, 0.9656, 0.7402], ["O", 0.7877, 0.5059, 0.639], ["O", 0.1868, 0.3253, 0.4393], ["O", 0.0359, 0.4212, 0.8611], ["P", 0.9076, 0.1938, 0.6176], ["O", 0.9688, 0.2412, 0.5825], ["O", 0.8366, 0.4491, 0.4776], ["P", 0.8406, 0.8327, 0.9449], ["O", 0.1794, 0.9614, 0.6695], ["O", 0.4126, 0.3819, 0.4046], ["O", 0.235, 0.94, 0.4823], ["O", 0.555, 0.0049, 0.8185], ["Be", 0.1556, 0.9873, 0.7085], ["O", 0.3917, 0.5831, 0.441], ["O", 0.9552, 0.1427, 0.7686], ["O", 0.7831, 0.2517, 0.7888], ["O", 0.3972, 0.3153, 0.7902], ["O", 0.1946, 0.7741, 0.8288], ["O", 0.929, 0.4277, 0.4168], ["O", 0.0015, 0.3191, 0.9491], ["P", 0.6712, 0.1998, 0.9643], ["O", 0.9172, 0.0399, 0.872], ["P", 0.924, 0.0616, 0.7321], ["O", 0.5944, 0.3028, 0.9678], ["P", 0.218, 0.4124, 0.6062], ["Be", 0.6026, 0.3959, 0.5602], ["O", 0.1284, 0.905, 0.8946], ["O", 0.7658, 0.8123, 0.7148], ["O", 0.2069, 0.2616, 0.9405], ["O", 0.8264, 0.6518, 0.8353], ["Be", 0.4381, 0.8484, 0.9373], ["O", 0.0995, 0.7519, 0.9447], ["O", 0.526, 0.7409, 0.9286], ["O", 0.5885, 0.5195, 0.5463], ["P", 0.7719, 0.8708, 0.7485], ["P", 0.2379, 0.9188, 0.6363], ["Be", 0.5681, 0.0096, 0.7745], ["O", 0.6064, 0.9263, 0.4983], ["O", 0.4239, 0.1882, 0.9316], ["O", 0.1087, 0.0709, 0.8378], ["P", 0.2943, 0.9456, 0.5186], ["O", 0.4205, 0.5822, 0.8802], ["O", 0.2814, 0.5911, 0.9306], ["O", 0.9217, 0.9783, 0.4267], ["O", 0.2079, 0.4032, 0.818], ["O", 0.6205, 0.7223, 0.9877], ["P", 0.8257, 0.995, 0.8499], ["P", 0.2782, 0.1833, 0.4992], ["O", 0.7735, 0.9334, 0.5646], ["O", 0.4762, 0.5003, 0.76], ["P", 0.8372, 0.592, 0.4787]]}, "definitions": "The barrier for holes is the channel's valence edge less the insulator's, and that for electrons is the insulator's conduction edge less the channel's. By our own rule, the glass's valence edge passes over one filled level for every 20 anions, which in oxides usually puts it 0.2 to 0.7 eV under the highest, and with nitrogen can put it further. Its conduction edge passes over up to as many empty levels that are spread over fewer than ten atoms.", "run_times": ["r²SCAN and HSE06 on the channel's crystal in our DFT code (8 atoms): 322 s on 16 vCPUs (Intel Xeon).", "melt, quench and vibrations of the glass with PET-MAD, 6 runs (112 atoms): 1,100 to 1,653 s each on 4 vCPUs (Intel Xeon).", "r²SCAN relaxation of the glass in our DFT code, 6 runs (112 atoms): 494 to 1,144 s each on 16 vCPUs (AMD EPYC, Intel Xeon).", "levels of the glass in our DFT code, once with HSE06 and twice with dielectric-dependent PBE0, 6 runs (112 atoms): 180 to 362 s each on 16 vCPUs (AMD EPYC, Intel Xeon).", "melt and quench of the insulator on the channel with PET-MAD, 10 runs (260 atoms): 673 to 1,582 s each on 16 vCPUs (AMD EPYC, Intel Xeon).", "r²SCAN relaxation of the stack in our DFT code, 10 runs (260 atoms): 353 to 627 s each on 16 vCPUs (AMD EPYC, Intel Xeon)."]}